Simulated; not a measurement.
{"formula": "ZnTe", "space_group": "F-43m", "property": "a dopant's or impurity's charge states, levels and formation energy", "of": {"defect": "I on Te's site"}, "series": ["Guests on Te's site in ZnTe (F-43m)", "I on Te's site in different crystals"], "results": {"r²SCAN+rVV10": {"method": {"name": "r²SCAN+rVV10 supercell at one k-point, searched from several starting structures in PBEsol, corrected for its size, and set against HSE06's band edges, with the energies of the states that are stable or nearly so from a larger supercell of 128 atoms", "program": "VASP 6.6.1 for the supercells and the alignment of the band edges, and our DFT code for the host's permittivities, gap in HSE06 and competing phases, with our own scripts for the search, the relaxations and the size correction", "known_error": "As it's run here, 16 levels of single donors were 0.12 eV from measured ones on average, or 39% of their mean depth. It gave no value for 4 more, which may be the harder ones. The tests of the method as it's run here weren't blind: the calculation, and our rules for which values count, were refined after results on those cases had been seen, though nothing was fitted to them. With earlier builds and no larger supercell, a blind test missed our pass mark on 20 donors, whose depths were 0.15 eV from measured ones on average (75% of the mean depth). Formation energies were checked only for 8 interstitial 3d metals in Si, and were 0.43 eV (16%) from measured ones on average, and mostly too low.", "formation_energies": "They are VASP's, all lowered by 0.03 eV, which is our DFT code's difference from it on single points at a charge of +1, each with its own elements. That is because VASP's PAW files here are lighter."}, "values": {"host_band_gap_in_HSE06_eV": 2.32, "stable_charges": [1, -1], "transition_levels": [{"charges": "+1/-1", "above_valence_band_eV": 2.09, "below_conduction_band_eV": 0.23}], "formation_energy_with_fermi_level_at_valence_band_top_eV": {"+1": -0.47, "-1": 3.71}, "formation_energy_with_fermi_level_in_mid_gap_eV": 0.69, "growth_for_these_energies": {"favours_the_defect": "most", "chemical_potentials_from_elements_at_0_K_eV": {"I": -1.06, "Te": -1.07}, "in_equilibrium_with": ["I₂ gas at 1000 K and 1 bar", "elemental Zn"]}}, "bader_charges": {"method": "Bader's partition of r²SCAN+rVV10's density in our DFT code, on VASP's structures and spins, in units of e. They are usually much smaller than formal charges.", "by_the_cell's_charge": {"+1": {"guest": -0.45, "atom_that_it_replaces": -0.6, "nearest_neighbours": [{"element": "Zn", "count": 4, "mean_charge": 0.63, "in_the_perfect_crystal": 0.6}]}, "−1": {"guest": -0.48, "atom_that_it_replaces": -0.6, "nearest_neighbours": [{"element": "Zn", "count": 4, "mean_charge": 0.47, "in_the_perfect_crystal": 0.6}]}}}, "second_code": {"method": "Our DFT code repeated the stable states in r²SCAN+rVV10 as single points on VASP's structures and spins, with its own PAW files and its own energies of the elements. It then searched each for a lower electronic state, with the spin free and the atoms held. The structures, the band edges, any change in a larger supercell and any hydrogen-like estimate are taken from the first calculation, so those aren't checked.", "levels_above_valence_band": {"(+1/−1)": {"VASP_eV": 2.09, "dft_eV": 2.09, "difference_as_percent_of_the_gap": 0.0}}, "formation_energy_from_the_elements_in_mid_gap": {"VASP_eV": 0.73, "dft_eV": 0.7, "difference_as_percent": -3.7}, "search_by_charge": {"+1": "It found no state more than 0.05 eV lower.", "−1": "It found no state more than 0.05 eV lower."}}, "g0w0": {"method": "Our DFT code ran G₀W₀ from r²SCAN, without spin–orbit coupling, on the host's own cell, with a k-mesh of 4×4×4, and on the defect's closed shells, with the supercell's 54 sites and one k-point. A closed shell's quasiparticle gives the level with the atoms held, and our own code corrects that for the cell's size, taking its charge as a point. VASP's energy of the relaxation that follows is added where an electron leaves, and subtracted where one arrives. A level that takes several electrons at once is the mean of its steps. These levels weren't converged in the cell's size or checked against measurements, and a d or f level can depend strongly on the functional from which G₀W₀ starts.", "host's_gap_eV": 2.53, "levels": {"(+1/−1)": {"r²SCAN+rVV10's_level_as_percent_of_HSE06's_gap": 90, "G₀W₀'s_level_above_its_valence_band_eV": 2.36, "as_percent_of_its_gap": 93, "steps": [{"from_charge": 1, "to_charge": 0, "G₀W₀'s_level_with_the_atoms_held_eV": 2.98, "r²SCAN+rVV10's_relaxation_energy_eV": 0.18, "change_in_a_larger_supercell_eV": 0.01}, {"from_charge": -1, "to_charge": 0, "G₀W₀'s_level_with_the_atoms_held_eV": 1.25, "r²SCAN+rVV10's_relaxation_energy_eV": 0.67, "change_in_a_larger_supercell_eV": -0.01}]}}}}, "HSE06": {"method": {"name": "HSE06 supercell at one k-point, with the atoms relaxed from where r²SCAN+rVV10 left them after a search in PBEsol, and corrected for its size, with r²SCAN+rVV10's changes of energy in a larger supercell of 128 atoms", "program": "Our DFT code, after the semilocal runs in VASP 6.6.1, with our own scripts for the search, the relaxations and the size correction", "known_error": "As it's run here, 19 levels of single donors were 0.10 eV from measured ones on average, or 32% of their mean depth. It gave no value for 1 more, which may be the harder ones. The tests of the method as it's run here weren't blind: the calculation, and our rules for which values count, were refined after results on those cases had been seen, though nothing was fitted to them. With an earlier build of VASP, no larger supercell and the atoms held, a blind test missed our pass mark on 20 donors, whose depths were 0.13 eV from measured ones on average (59% of the mean depth)."}, "values": {"host_band_gap_eV": 2.32, "stable_charges": [1, -1], "transition_levels": [{"charges": "+1/-1", "above_valence_band_eV": 2.19, "below_conduction_band_eV": 0.13}]}}, "DD-RSH-CAM": {"method": {"name": "DD-RSH-CAM supercell at one k-point, with the atoms relaxed from where r²SCAN+rVV10 left them after a search in PBEsol, and corrected for its size, with r²SCAN+rVV10's changes of energy in a larger supercell of 128 atoms", "program": "Our DFT code, after the semilocal runs in VASP 6.6.1, with our own scripts for the search, the relaxations and the size correction", "known_error": "As it's run here, 20 levels of single donors were 0.15 eV from measured ones on average, or 50% of their mean depth, and mostly too deep. The tests of the method as it's run here weren't blind: the calculation, and our rules for which values count, were refined after results on those cases had been seen, though nothing was fitted to them. With an earlier build of VASP, no larger supercell and the atoms held, a blind test missed our pass mark on 17 donors, whose depths were 0.19 eV from measured ones on average (79% of the mean depth)."}, "values": {"host_band_gap_eV": 2.81, "stable_charges": [1, -1], "transition_levels": [{"charges": "+1/-1", "above_valence_band_eV": 2.44, "below_conduction_band_eV": 0.37}]}}}, "agreement": "The functionals r²SCAN+rVV10, HSE06 and DD-RSH-CAM agree that this defect can turn positive (a donor level) or negative (an acceptor level), and that it is stable at a charge of +1 and −1. A level counts here however deep it is, and needn't dope the crystal. The one level that can be compared is (+1/−1): r²SCAN+rVV10, HSE06 and DD-RSH-CAM put it 90%, 94% and 87% of the way up their gaps, and differ by 7% of the gap. These results aren't independent: the hybrids start from r²SCAN+rVV10's structures and spins, or from each other's, and try no other charge, and r²SCAN+rVV10 takes HSE06's band edges.", "formation_energy_from_the_elements_in_mid_gap": {"about": "The guest comes from its element at 0 K, and any atom that it replaces returns to its own, so no compound limits their chemical potentials. The Fermi level is in the middle of HSE06's gap, and each method has its own lowest charge there. The elements have r²SCAN's structures and magnetic orders in each method, but for weak moments and moves worth under 0.05 eV, and any change that r²SCAN found in a larger supercell is added in each. Unless it's noted otherwise, the r²SCAN and rev-vdW-DF2 values are VASP's, shifted by our DFT code's difference from it on single points in r²SCAN. The HSE06 value comes from the same code and supercells as its levels, with no dispersion forces. The rev-vdW-DF2 value comes from single points in VASP on r²SCAN's structures and spins, at each charge within 0.5 eV of the lowest in r²SCAN. HSE06's and rev-vdW-DF2's formation energies haven't been checked against measurements.", "r²SCAN+rVV10": {"program": "VASP, shifted towards our DFT code", "charge": 1, "energy_eV": 0.7}, "HSE06": {"program": "our DFT code", "charge": 1, "energy_eV": 0.72, "by_charge_with_fermi_level_at_valence_band_top_eV": {"+1": -0.44, "−1": 3.94}}, "rev-vdW-DF2": {"program": "VASP, shifted towards our DFT code", "charge": 1, "energy_eV": 0.66}, "agreement": {"on_the_sign": "they agree", "spread_eV": 0.06, "spread_as_percent_of_the_mean_size": 9}}, "explaining_quantities": {"about": "These are for the first supercell, and the charges that came out stable, except those whose energy is only an estimate. Each functional relaxes from the last one's structure, and stops once it's predicted to gain under 8 meV more (16 in r²SCAN, after its first step), so distances may be a few hundredths of an Å off its own minimum, or still the last one's. One k-point can split bonds that should be equal, by as much as 6% for a soft centre in a narrow gap, and so a splitting of that size doesn't show a real distortion. A guest's move off its site may be false too. Orbitals are Kohn–Sham ones at the supercell's one k-point, which misses the band edges, and count from that functional's own valence-band top with no correction for the cell's charge, so they aren't transition levels. The nearest atoms needn't all be bonded.", "host_band_edges_on_r²SCAN+rVV10's_structure_with_the_mean_potentials_aligned": {"r²SCAN+rVV10": {"valence_band_top_eV": 0.0, "conduction_band_bottom_eV": 1.84}, "HSE06": {"valence_band_top_eV": -0.28, "conduction_band_bottom_eV": 2.05}}, "host_static_permittivity_in_r²SCAN_principal_values": [10.3, 10.3, 10.3], "r²SCAN+rVV10": {"moments_and_shares": "within VASP's atomic spheres", "nearest_atoms_of_the_replaced_atom_Å": {"Zn": [2.63, 2.63, 2.64, 2.64]}, "by_charge": {"+1": {"no_atom_moved_in_this_functional": true, "nearest_atoms_Å": {"Zn": [2.8, 2.83, 2.87, 2.89]}, "guest_off_its_site_Å": 0.02, "largest_move_of_a_host_atom_Å": 0.24, "the_cell's_moment_μB": 0, "highest_filled_orbital": {"eV": -0.15, "percent_on_the_guest": 1}, "lowest_empty_orbital": {"eV": 2.43, "percent_on_the_guest": 7}}, "-1": {"no_atom_moved_in_this_functional": true, "nearest_atoms_Å": {"Zn": [2.65, 2.67, 2.9, 3.16]}, "guest_off_its_site_Å": 0.42, "largest_move_of_a_host_atom_Å": 1.45, "the_cell's_moment_μB": 0, "highest_filled_orbital": {"eV": 0.82, "percent_on_the_guest": 9}, "lowest_empty_orbital": {"eV": 2.53, "percent_on_the_guest": 1}}}}, "HSE06": {"moments_and_shares": "Hirshfeld's and Voronoi's, in our DFT code", "nearest_atoms_of_the_replaced_atom_Å": {"Zn": [2.63, 2.63, 2.64, 2.64]}, "by_charge": {"+1": {"no_atom_moved_in_this_functional": true, "nearest_atoms_Å": {"Zn": [2.8, 2.83, 2.87, 2.89]}, "guest_off_its_site_Å": 0.02, "largest_move_of_a_host_atom_Å": 0.24, "the_cell's_moment_μB": 0, "highest_filled_orbital": {"eV": -0.2, "percent_on_the_guest": 1}, "lowest_empty_orbital": {"eV": 2.97, "percent_on_the_guest": 7}}, "-1": {"nearest_atoms_Å": {"Zn": [2.65, 2.66, 2.92, 3.2]}, "guest_off_its_site_Å": 0.47, "largest_move_of_a_host_atom_Å": 1.44, "the_cell's_moment_μB": 0, "highest_filled_orbital": {"eV": 0.9, "percent_on_the_guest": 8}, "lowest_empty_orbital": {"eV": 3.07, "percent_on_the_guest": 1}}}}, "DD-RSH-CAM": {"moments_and_shares": "Hirshfeld's and Voronoi's, in our DFT code", "nearest_atoms_of_the_replaced_atom_Å": {"Zn": [2.63, 2.63, 2.64, 2.64]}, "by_charge": {"+1": {"no_atom_moved_in_this_functional": true, "nearest_atoms_Å": {"Zn": [2.8, 2.83, 2.87, 2.89]}, "guest_off_its_site_Å": 0.02, "largest_move_of_a_host_atom_Å": 0.24, "the_cell's_moment_μB": 0, "highest_filled_orbital": {"eV": -0.19, "percent_on_the_guest": 1}, "lowest_empty_orbital": {"eV": 3.35, "percent_on_the_guest": 7}}, "-1": {"nearest_atoms_Å": {"Zn": [2.65, 2.66, 2.9, 3.19]}, "guest_off_its_site_Å": 0.48, "largest_move_of_a_host_atom_Å": 1.43, "the_cell's_moment_μB": 0, "highest_filled_orbital": {"eV": 1.11, "percent_on_the_guest": 8}, "lowest_empty_orbital": {"eV": 3.45, "percent_on_the_guest": 1}}}}}, "structure": {"host": {"relaxed_in": "r²SCAN+rVV10", "relaxed_by": "our DFT code", "cell": {"a": 6.081}, "sites": [["Zn", "4a", 0, 0, 0], ["Te", "4c", 0.25, 0.25, 0.25]], "starting_structure": "a measured one from the Crystallography Open Database"}, "defect_in_r²SCAN+rVV10": {"supercell_vectors_Å": [[9.122, 0.0, -9.122], [0.0, 9.122, -9.122], [9.122, 9.122, 0.0]], "the_16_nearest_atoms_from_the_guest_by_charge_Å": {"+1": [["Zn", -1.63, -1.6, -1.63], ["Zn", 1.64, -1.61, 1.64], ["Zn", 1.65, 1.68, -1.64], ["Zn", -1.66, 1.69, 1.66], ["Te", -3.05, -3.03, 0.02], ["Te", 0.02, -3.04, -3.05], ["Te", 3.05, -3.03, -0.02], ["Te", -0.02, -3.04, 3.05], ["Te", 3.05, 0.0, -3.05], ["Te", -3.05, 0.04, -3.05], ["Te", -3.05, 0.0, 3.06], ["Te", 3.06, 0.04, 3.06], ["Te", -0.03, 3.07, -3.06], ["Te", 3.06, 3.07, 0.03], ["Te", -3.06, 3.07, -0.03], ["Te", 0.03, 3.07, 3.06]], "-1": [["Zn", 1.38, 1.74, -1.46], ["Zn", 1.34, -1.5, 1.76], ["Zn", -2.78, -0.61, -0.53], ["Zn", -2.77, 1.02, 1.13], ["Te", 2.67, 0.05, -2.92], ["Te", 2.66, -2.99, 0.12], ["Te", -0.58, -2.86, -2.81], ["Te", 2.7, 3.19, 0.21], ["Te", -0.64, 2.92, 2.96], ["Te", 2.68, 0.15, 3.25], ["Te", -0.35, 3.16, -2.85], ["Te", -0.37, -2.9, 3.2], ["Te", -3.44, 0.17, -2.94], ["Te", -3.49, -3.0, 0.27], ["Zn", 4.18, -1.42, -1.35], ["Zn", 1.03, -1.52, -4.31]]}}}, "notes": {"on all the methods": ["Charges from +1 to −1 were calculated, in a supercell of 54 atoms whose images lie 12.9 Å apart. There, at one mean-value k-point, away from Γ, VASP relaxed 45 defect structures with PBEsol, and then, with r²SCAN+rVV10, the best at each charge that the defect held. A relaxation stops, often at its first step in the second functional, once it is predicted to gain under 4 meV more in the first or 8 meV in the second (16 after its first step), and that gain is counted. One that runs out of steps may have up to 50 meV left. The size correction (after Kumagai and Oba) uses a static permittivity of 10.3. Of the structures in PBEsol, 28 began from random distortions, at charges of +1, 0 and −1. Where PBEsol left other forms near the best there, the lowest few were relaxed in r²SCAN+rVV10 too. Last, one in PBEsol began from the best structure of a nearby charge. That stage, with its finds carried to nearby charges, lowered the first supercell's own state by 0.38 eV at −1.", "Only the nearest neighbours are listed, so longer bonds may be left out.", "Every value leaves out spin–orbit coupling, which in r²SCAN+rVV10 narrows the host's gap by 0.27 eV (15%).", "The host was relaxed with its symmetry kept. On a coarser k-mesh that both codes took, VASP's gap with the supercell's PAW files differs from our DFT code's in HSE06 by −0.140 eV (−6.0%), and in DD-RSH-CAM by −0.109 eV (−3.9%). The conduction-band bottom is set by our DFT code's gap, so depths below it from VASP's cells would change by as much against VASP's own.", "DD-RSH-CAM's share of exact exchange comes from the electronic permittivity in r²SCAN, and wasn't made self-consistent. Fitted to the screening in the random-phase approximation on r²SCAN's bands, its inverse range is 1.19 Å⁻¹.", "The search can still miss a lower structure. In 91 settled defects of a random sample, twelve further random starting structures at each charge that they held lowered the least energy at some Fermi level by over 0.1 eV in 11, in r²SCAN's first supercell. The median of those falls was 0.4 eV (17% of the gap), and the largest 1.9 eV. Counting unstable charges too, 27 of 424 states fell by over 0.1 eV. This record's values include no such further random structures.", "At a charge of −1, the stage with random starts replaced the search's earlier state, for a gain of under 0.5 eV. That earlier state didn't go on to any larger supercell or hybrid, where it could be the lower. ", "To scale any error here, 0.1 eV is 4.3% of this crystal's gap in HSE06. The tests and other runs of ours that the methods' notes cite mostly used earlier builds of the programs."], "on r²SCAN+rVV10": ["Aligned by the mean electrostatic potential, HSE06's valence-band top lies 0.28 eV below r²SCAN+rVV10's, and its conduction-band bottom 0.21 eV above r²SCAN+rVV10's, whose gap is 1.84 eV with the supercell's settings. Unless it is said below, a deep level stays put while those edges move, so its depth changes by that edge's shift.", "With r²SCAN+rVV10, VASP also relaxed the states that are stable or nearly so in a larger supercell, of 128 atoms whose images lie 17.2 Å apart, and corrected them likewise. That changed their energies by 0.00 eV at +1, +0.01 eV at 0 and 0.00 eV at −1. The results include those changes, while the structures are the first cell's. Any other charge takes the change of the nearest one that was repeated. Counting from the valence-band top, the first cell alone gave (+1/−1) at 2.09 eV.", "The level (+1/−1) takes more than one electron at once (negative U), and there the charge 0 lies 0.22 eV higher by a hydrogen-like estimate.", "At a charge of +1, it has 4 Zn at 2.80 to 2.89 Å, where Te had 4 Zn at 2.63 Å. At a charge of −1, it has 4 Zn at 2.65 to 3.16 Å, where Te had 4 Zn at 2.63 Å, and lies 0.4 Å off the site, and 2 Zn atoms have moved 1.2 to 1.4 Å off their sites.", "I₂ is taken as no richer than at 1000 K and 1 bar, and all else is at 0 K. With the Fermi level less than 0.47 eV above the valence-band top its energy is below zero, so it would form until it had pushed the Fermi level back.", "The chemical potentials rest on energies at 0 K in r²SCAN+rVV10, by our DFT code, of the elements, the host and any competing phases, each relaxed within its symmetry and searched for lower magnetic states in small cells. Those phases were picked from lists of known and predicted crystals by earlier calculations and learned potentials' estimates, so one may have been missed. Unmeasured cells that seem to be only the host with a little of the guest weren't counted."], "on HSE06": ["Our DFT code then relaxed the perfect cell and three of the defect's structures in HSE06, on the same lattice but without dispersion forces. The perfect cell's atoms hardly moved. The valence-band top is the perfect cell's highest level, moved by HSE06's step from its k-point to the true top, and the gap of 2.3 eV is HSE06's by our DFT code.", "At each structure's end our DFT code searched for a lower electronic state, with the net spin free. The atoms were held in that search, so it can miss a state that is lower only once they have moved. For the states that count it found none more than 0.03 eV lower.", "With r²SCAN+rVV10, VASP also relaxed the states that are stable or nearly so in a larger supercell, of 128 atoms whose images lie 17.2 Å apart, and corrected them likewise. That changed their energies by 0.00 eV at +1, +0.01 eV at 0 and 0.00 eV at −1. HSE06 wasn't run in that cell, and its energies at those charges are given the same changes. Any other charge takes the change of the nearest one that was repeated.", "As the Fermi level rises through the gap, the defect's charge goes from +1 to −1. (+1/−1) lies 2.19 eV above the valence-band top and 0.13 eV below the conduction-band bottom. It takes more than one electron at once (negative U), and there the charge 0 lies 0.12 eV higher by a hydrogen-like estimate.", "Counting from the valence-band top, the study from r²SCAN+rVV10's energies, in the same gap, has (+1/−1) at 2.09 eV.", "At a charge of +1, it has 4 Zn at 2.80 to 2.89 Å, where Te had 4 Zn at 2.63 Å. At a charge of −1, it has 4 Zn at 2.65 to 3.20 Å, where Te had 4 Zn at 2.63 Å, and lies 0.5 Å off the site, and 2 Zn atoms have moved 1.2 to 1.4 Å off their sites.", "The defect's own relaxation in HSE06 gained 0.00 eV at +1, 0.00 eV at 0 and 0.01 eV at −1."], "on DD-RSH-CAM": ["Our DFT code then relaxed the perfect cell and three of the defect's structures in DD-RSH-CAM, on the same lattice but without dispersion forces. The perfect cell's atoms hardly moved. The valence-band top is the perfect cell's highest level, moved by DD-RSH-CAM's step from its k-point to the true top, and the gap of 2.8 eV is DD-RSH-CAM's by our DFT code. DD-RSH-CAM's share of exact exchange falls from 100% at short range to 13% at long range, which is the inverse of the crystal's electronic permittivity, and is half way between at 0.4 Å.", "At each structure's end our DFT code searched for a lower electronic state, with the net spin free. The atoms were held in that search, so it can miss a state that is lower only once they have moved. For the states that count it found none more than 0.03 eV lower.", "With r²SCAN+rVV10, VASP also relaxed the states that are stable or nearly so in a larger supercell, of 128 atoms whose images lie 17.2 Å apart, and corrected them likewise. That changed their energies by 0.00 eV at +1, +0.01 eV at 0 and 0.00 eV at −1. DD-RSH-CAM wasn't run in that cell, and its energies at those charges are given the same changes. Any other charge takes the change of the nearest one that was repeated.", "As the Fermi level rises through the gap, the defect's charge goes from +1 to −1. (+1/−1) lies 2.44 eV above the valence-band top and 0.37 eV below the conduction-band bottom. It takes more than one electron at once (negative U), and there the charge 0 lies 0.32 eV higher.", "Counting from the valence-band top, the study from r²SCAN+rVV10's energies, in HSE06's gap of 2.3 eV, has (+1/−1) at 2.09 eV. That puts (+1/−1) 0.24 eV below HSE06's conduction-band bottom.", "At a charge of +1, it has 4 Zn at 2.80 to 2.89 Å, where Te had 4 Zn at 2.63 Å. At a charge of −1, it has 4 Zn at 2.65 to 3.19 Å, where Te had 4 Zn at 2.63 Å, and lies 0.5 Å off the site, and 2 Zn atoms have moved 1.1 to 1.4 Å off their sites.", "The defect's own relaxation in DD-RSH-CAM gained 0.00 eV at +1, 0.01 eV at 0 and 0.05 eV at −1.", "The following capture's numbers are only for information, and aren't settled, since one of its two states isn't counted as stable. At a charge of −1 the defect can capture a hole from the valence-band top, which frees 2.12 eV. The atoms then move, by 21.0 amu^½ Å in mass-weighted distance, and give 0.77 eV to phonons, so the emission peaks at 1.35 eV. Of that relaxation, 0.05 eV is the correction for the cell's size, mostly for the ions' polarisation beyond it. The motion and its forces are only those within the cell. Any error in DD-RSH-CAM's gap passes into these energies. So this capture's relaxation probably includes a step from one well to another, which one pair of parabolas doesn't describe, and no phonon energy, Huang–Rhys factor, barrier or width is given. This capture is at the level (0/−1), 2.12 eV above the valence-band top and 0.69 eV below the conduction-band bottom. That isn't among the levels above, since the state at a charge of 0 misses being stable by 0.32 eV where it comes nearest. In that state, with one unpaired electron and 33% of the atoms' spin on one Zn, it has 3 Zn at 2.77 Å, where Te had 4 Zn at 2.63 Å (of which 1 Zn is now 3.97 Å away), and one Zn atom has moved 1.6 Å away from the defect's site."]}, "run_times": ["HSE06 single point, with a search for lower states, in our DFT code (54 atoms): 269 s on 8 vCPUs (AMD EPYC).", "HSE06 relaxation, with a search for lower states, in our DFT code, 4 runs (54 atoms): 138 to 293 s each on 8 vCPUs (AMD EPYC, Intel Xeon).", "HSE06 band edges of the host in our DFT code (2 atoms): 6 s on 16 vCPUs (AMD EPYC).", "DD-RSH-CAM single point, with a search for lower states, in our DFT code, 2 runs (54 atoms): 371 to 386 s each on 8 vCPUs (AMD EPYC, Intel Xeon).", "DD-RSH-CAM relaxation, with a search for lower states, in our DFT code, 5 runs (54 atoms): 108 to 1,090 s each on 8 vCPUs (AMD EPYC, Intel Xeon).", "DD-RSH-CAM band edges of the host in our DFT code (2 atoms): 7 s on 16 vCPUs (AMD EPYC).", "HSE06 single point of a reference in our DFT code, 2 runs (3 to 4 atoms): 17 to 22 s each on 8 vCPUs (AMD EPYC).", "r²SCAN+rVV10 single point, with a search for lower states, in our DFT code, 3 runs (54 atoms): 44 to 73 s each on 8 vCPUs (AMD EPYC, Intel Xeon).", "r²SCAN+rVV10 single point of a reference in our DFT code, 2 runs (3 to 4 atoms): 7 to 12 s each on 8 vCPUs (AMD EPYC, Intel Xeon).", "G₀W₀ of the host in our DFT code (2 atoms): 16 s on 16 vCPUs (Intel Xeon).", "G₀W₀ of a doped supercell in our DFT code, 2 runs (54 atoms): 154 to 481 s each on 16 vCPUs (Intel Xeon)."]}